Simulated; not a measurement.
{"formula": "RbTbSe2", "space_group": "R-3m", "property": "surface energy and band edges", "of": {"face": "(0 0 0 1)", "termination": "half a plane of Rb, with Se at 2.38 Å beneath it as cut"}, "method": {"name": "r²SCAN+rVV10 on a slab, with HSE06 for the band edges that are marked so", "program": "our DFT code", "known_error": "In our tests on ten faces, ionisation energies were on average 0.4 eV off in HSE06 and 0.8 in r²SCAN, and up to 1.1 and 1.7 too low (MgO), and seven faces' affinities 0.3 and 0.4 eV off on average, and up to 0.9 and 1.2; the surface energy is untested."}, "notes": ["The cut leaves half of one plane on each side, and a face that ends in a whole plane can have very different values.", "The cut breaks 19.6 Rb–Se (3.40 Å) bonds per nm², for the two new faces together.", "The band edges leave out the 4f levels of Tb, which may really lie in the gap and set the ionisation energy or the affinity.", "The slab is bare and stoichiometric. A learned potential (PET-OMat) chose its cut and starting positions, from which r²SCAN+rVV10 relaxed it, with its middle held. A reconstruction may have been missed.", "The remaining notes are on the crystal's structure and ground state.", "Tb is calculated as trivalent, with its 4f electrons held in the core, so their moment and levels are left out. Its PAW file is pslibrary's, regenerated with an added f projector that was set by agreement with VASP.", "The gap in r²SCAN+rVV10 is usually too narrow, but the 4f levels that are left out, above all Pr's and Tb's, can really lie inside a wide gap, and make the real one narrower still."], "caution": "Some of these results are doubtful; see the notes after them.", "structure": {"cell": {"a": 4.207, "c": 23.691}, "sites": [["Rb", "3a", 0, 0, 0], ["Tb", "3b", 0, 0, 0.5], ["Se", "6c", 0, 0, 0.2327]], "relaxed_in": "r²SCAN+rVV10", "starting_structure": "a measured one from the Crystallography Open Database", "slab": {"atoms": 24, "thickness_A": 23.7, "surface_cell": {"a": 4.21, "b": 7.29, "gamma": 90.0}}}, "values": {"surface_energy_J_per_m2": 0.59, "ionisation_energy_eV": 1.79, "electron_affinity_eV": -0.42, "ionisation_energy_hse06_eV": 2.06, "electron_affinity_hse06_eV": -0.62, "tensile_surface_stress_averaged_over_directions_N_per_m": 0.0, "outer_atoms_move_out_from_slab_middle_A": {"Rb": -0.33}}, "ground_state": {"method": "r²SCAN+rVV10", "program": "our DFT code", "energy_above_hull_meV_per_atom": 0, "magnetic_order_without_4f_moments": "none"}, "notes_on_the_results": {"notes": ["The ionisation energy lies outside the usual range, so it may be wrong.", "The slab's lowest empty level lies 0.8 eV below the crystal's conduction band. It isn't counted as a state of the face, since it is bound by under 0.7 eV, if at all, and so probably spreads into the vacuum."]}, "run_times": {"this_property": ["The learned potential PET-OMat, first guess at the structure, which DFT may not use (4 atoms): 10 s on 4 vCPUs (AMD EPYC).", "The learned potential PET-OMat, screening and relaxations of candidate slabs, 3 runs (at most 128 atoms): from 19 s (1 face) to 2.4 min (13 faces) on 16 vCPUs (AMD EPYC), summing to 3.1 min.", "Our DFT code, r²SCAN+rVV10 relaxation in a fixed cell, 3 runs (cell with vacuum): from 28 s (20 atoms, 8 k-points, 4 steps) to 40 s (16 atoms, 12 k-points, 4 steps) on 4 vCPUs, summing to 1.8 min.", "Our DFT code, r²SCAN+rVV10 relaxation in a fixed cell, 3 runs (cell with vacuum): from 16 s (24 atoms, 12 k-points, 4 steps) to 48 s (32 atoms, 4 k-points, 6 steps) on 16 vCPUs, summing to 94 s.", "Our DFT code, r²SCAN+rVV10 single point, 9 runs: from 7 s (4 atoms, 120 k-points) to 77 s (32 atoms, 9 k-points, cell with vacuum) on 4 vCPUs (Intel Xeon), summing to 4.6 min.", "Our DFT code, r²SCAN+rVV10 single point, 3 runs (cell with vacuum): from 12 s (32 atoms, 4 k-points) to 49 s (48 atoms, 9 k-points) on 16 vCPUs, summing to 81 s.", "Our DFT code, r²SCAN+rVV10 single point with band energies, 3 runs (cell with vacuum): from 13 s (24 atoms, 15 k-points, bands at 26 k-points) to 56 s (48 atoms, 9 k-points, bands at 20 k-points) on 16 vCPUs (AMD EPYC), summing to 96 s.", "Our DFT code, r²SCAN+rVV10 single point with band energies, 2 runs (4 atoms, bands at 1 k-point): 3 s (64 k-points) and 8 s (100 k-points) on 4 vCPUs.", "Our DFT code, HSE06 single point, 4 runs: from 14 s (4 atoms, 100 k-points) to 68 min (32 atoms, 4 k-points, cell with vacuum) on 16 vCPUs, summing to 76 min.", "Together these used 23 vCPU-hours.", "These runs were for 3 cuts of its faces together."]}}